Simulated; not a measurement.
{"formula": "Cu3TaS4", "space_group": "Pmn2_1", "property": "Bader charges", "method": {"name": "r²SCAN, with Bader's analysis of the density", "program": "our DFT code", "known_error": "In our tests on over 100 crystals, our DFT code's and VASP's mean charges of an element differed by 0.01 e in the median, and by about 0.3 e at most, in perchlorates, where our DFT code's match a calculation with all the electrons."}, "notes": ["A Bader charge is not an oxidation state: in a salt it's usually smaller, and in an alloy it also counts how the atoms share the space.", "Our own script averages the atoms' charges, and gives any maximum of the density on a bond between two like atoms of a non-metal or metalloid to those atoms.", "The values leave out spin–orbit coupling.", "The remaining notes are on the crystal's structure and ground state.", "r²SCAN puts Cu's and Ag's filled d levels too high, so such a compound's gap is typically 0.6 to 1.1 eV too narrow, and can close."], "values": {"mean_charges_e": {"Cu": 0.58, "Ta": 2.01, "S": -0.94}, "mean_basin_volumes_Å3": {"Cu": 13.5, "Ta": 14.8, "S": 23.7}}, "structure": {"cell": {"a": 7.445, "b": 6.459, "c": 6.243}, "sites": [["Cu", "2a", 0, 0.1619, 0], ["Cu", "4b", 0.249, 0.3304, 0.4981], ["Ta", "2a", 0, 0.8297, 0.5091], ["S", "2a", 0, 0.1644, 0.6342], ["S", "2a", 0, 0.8295, 0.1412], ["S", "4b", 0.2462, 0.3377, 0.132]], "relaxed_in": "r²SCAN", "starting_structure": "a calculated one from the Alexandria database"}, "ground_state": {"method": "r²SCAN", "program": "our DFT code", "energy_above_hull_meV_per_atom": 64, "magnetic_order": "none"}, "notes_on_the_results": {"notes": ["The remaining notes are on the crystal's structure and ground state.", "The crystal lies 64 meV per atom above another structure of this formula, one from the Materials Project in space group P-43m."]}, "run_times": {"this_property": ["Our DFT code, r²SCAN single point with Bader charges (16 atoms, 150 k-points): 52 s on 4 vCPUs (Intel Xeon)."]}}